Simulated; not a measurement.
{"series": "Guests in Zr, between the sites", "what_changes": "the guest", "about": "These values are gathered from the members' own records, and the series may have further members that aren't given here. A pair of members is compared in the methods that have both. The methods disagree on it if two put it in opposite orders, each by more than any stated margin, and it's otherwise too close to tell if one is within that margin. Signs are counted likewise. A percentage is null where the mean size is within the margin. Agreement between methods doesn't show that they're right.", "quantities": [{"quantity": "the solution energy from the guest's element, in eV", "methods_and_checks": ["Calculated in the DFT code at 0 K, at r²SCAN's structures, which began from a learned potential's search. The other methods are single points. These solution energies haven't been checked against measurements."], "members": [{"member": "Li", "r²SCAN": 2.37, "PBEsol": 2.43, "RPBE": 2.39, "optB86b-vdW": 2.44}, {"member": "Be", "r²SCAN": 1.4, "PBEsol": 1.4, "RPBE": 1.34, "optB86b-vdW": 1.38}, {"member": "Si", "r²SCAN": 0.22, "PBEsol": 0.23, "RPBE": 0.26, "optB86b-vdW": 0.33}, {"member": "Cr", "r²SCAN": 2.36, "PBEsol": 2.03, "RPBE": 2.13, "optB86b-vdW": 2.04}, {"member": "Mn", "r²SCAN": 1.71, "PBEsol": 1.17, "RPBE": 1.28, "optB86b-vdW": 1.13}, {"member": "Fe", "r²SCAN": 1.54, "PBEsol": 0.8, "RPBE": 0.99, "optB86b-vdW": 0.82}, {"member": "Co", "r²SCAN": 0.93, "PBEsol": 0.59, "RPBE": 0.69, "optB86b-vdW": 0.59}, {"member": "Ni", "r²SCAN": 0.75, "PBEsol": 0.66, "RPBE": 0.7, "optB86b-vdW": 0.65}, {"member": "Cu", "r²SCAN": 1.57, "PBEsol": 1.54, "RPBE": 1.56, "optB86b-vdW": 1.53}, {"member": "Zn", "r²SCAN": 1.66, "PBEsol": 1.67, "RPBE": 1.75, "optB86b-vdW": 1.68}, {"member": "Ru", "r²SCAN": 0.72, "PBEsol": 0.86, "RPBE": 0.8, "optB86b-vdW": 0.82}, {"member": "Pd", "r²SCAN": 0.79, "PBEsol": 0.8, "RPBE": 0.91, "optB86b-vdW": 0.85}, {"member": "Ag", "r²SCAN": 2.39, "PBEsol": 2.31, "RPBE": 2.47, "optB86b-vdW": 2.39}, {"member": "Ir", "r²SCAN": 0.09, "PBEsol": 0.28, "RPBE": 0.18, "optB86b-vdW": 0.22}], "agreement": {"margin": 0.05, "PBEsol against r²SCAN": {"on_each_member's_sign": {"agree": 14, "disagree": 0}, "on_each_pair's_order": {"agree": 74, "disagree": 8, "too_close_to_tell": 9}, "mean_difference": -0.124, "mean_absolute_difference_as_percent_of_the_mean_size": 13.9, "mean_absolute_difference_in_changes_between_members_as_percent_of_their_mean_size": 32.4}, "RPBE against r²SCAN": {"on_each_member's_sign": {"agree": 14, "disagree": 0}, "on_each_pair's_order": {"agree": 78, "disagree": 5, "too_close_to_tell": 8}, "mean_difference": -0.075, "mean_absolute_difference_as_percent_of_the_mean_size": 11.3, "mean_absolute_difference_in_changes_between_members_as_percent_of_their_mean_size": 25.3}, "optB86b-vdW against r²SCAN": {"on_each_member's_sign": {"agree": 14, "disagree": 0}, "on_each_pair's_order": {"agree": 75, "disagree": 6, "too_close_to_tell": 10}, "mean_difference": -0.116, "mean_absolute_difference_as_percent_of_the_mean_size": 14.1, "mean_absolute_difference_in_changes_between_members_as_percent_of_their_mean_size": 32.3}}}, {"quantity": "the migration barrier as an interstitial, along the easiest direction, in eV", "methods_and_checks": ["Calculated in the DFT code at 0 K, at r²SCAN's structures, which began from a learned potential's search. The other methods are single points. Fast diffusers' activation energies in Ti and Zr were on average 24% off the measured ones. That misses our mark for the values."], "members": [{"member": "Li", "r²SCAN": 0.19, "PBEsol": 0.06, "RPBE": 0.08, "optB86b-vdW": 0.06}, {"member": "Be", "r²SCAN": 0.71, "PBEsol": 0.6, "RPBE": 0.7, "optB86b-vdW": 0.62}, {"member": "Si", "r²SCAN": 0.62, "PBEsol": 0.4, "RPBE": 0.6, "optB86b-vdW": 0.48}, {"member": "Cr", "r²SCAN": 0.18, "PBEsol": 0.14, "RPBE": 0.07, "optB86b-vdW": 0.09}, {"member": "Mn", "r²SCAN": 0.29, "PBEsol": 0.32, "RPBE": 0.28, "optB86b-vdW": 0.34}, {"member": "Fe", "r²SCAN": 0.27, "PBEsol": 0.36, "RPBE": 0.34, "optB86b-vdW": 0.37}, {"member": "Co", "note": "Its own record lists a doubt.", "r²SCAN": 0.31, "PBEsol": 0.35, "RPBE": 0.35, "optB86b-vdW": 0.36}, {"member": "Ni", "r²SCAN": 0.29, "PBEsol": 0.27, "RPBE": 0.31, "optB86b-vdW": 0.28}, {"member": "Cu", "note": "Its own record lists a doubt.", "r²SCAN": 0.23, "PBEsol": 0.21, "RPBE": 0.27, "optB86b-vdW": 0.23}, {"member": "Zn", "note": "Its own record lists a doubt.", "r²SCAN": 0.26, "PBEsol": 0.21, "RPBE": 0.28, "optB86b-vdW": 0.23}, {"member": "Ru", "r²SCAN": 0.26, "PBEsol": 0.26, "RPBE": 0.3, "optB86b-vdW": 0.28}, {"member": "Pd", "r²SCAN": 0.19, "PBEsol": 0.18, "RPBE": 0.11, "optB86b-vdW": 0.16}, {"member": "Ag", "r²SCAN": 0.31, "PBEsol": 0.25, "RPBE": 0.21, "optB86b-vdW": 0.22}, {"member": "Ir", "note": "Its own record lists a doubt.", "r²SCAN": 0.25, "PBEsol": 0.33, "RPBE": 0.32, "optB86b-vdW": 0.33}], "agreement": {"margin": 0.05, "all methods": {"on_each_member's_sign": {"agree": 14, "disagree": 0}, "on_each_pair's_order": {"agree": 47, "disagree": 2, "too_close_to_tell": 42}}, "PBEsol against r²SCAN": {"on_each_member's_sign": {"agree": 14, "disagree": 0}, "on_each_pair's_order": {"agree": 49, "disagree": 1, "too_close_to_tell": 41}, "mean_difference": -0.03, "mean_absolute_difference_as_percent_of_the_mean_size": 20.6, "mean_absolute_difference_in_changes_between_members_as_percent_of_their_mean_size": 63.9}, "RPBE against r²SCAN": {"on_each_member's_sign": {"agree": 14, "disagree": 0}, "on_each_pair's_order": {"agree": 50, "disagree": 2, "too_close_to_tell": 39}, "mean_difference": -0.01, "mean_absolute_difference_as_percent_of_the_mean_size": 17.0, "mean_absolute_difference_in_changes_between_members_as_percent_of_their_mean_size": 50.4}, "optB86b-vdW against r²SCAN": {"on_each_member's_sign": {"agree": 14, "disagree": 0}, "on_each_pair's_order": {"agree": 51, "disagree": 1, "too_close_to_tell": 39}, "mean_difference": -0.0221, "mean_absolute_difference_as_percent_of_the_mean_size": 20.9, "mean_absolute_difference_in_changes_between_members_as_percent_of_their_mean_size": 61.4}}}]}